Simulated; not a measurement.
{"formula": "Rh2IrPt9", "space_group": "P4/mmm", "property": "magnetocrystalline anisotropy and orbital moments", "method": {"name": "r²SCAN with spin–orbit coupling, in the projected form, by second variation, summed by tetrahedra, without the spins' canting", "program": "dft", "known_error": "On 20 ferromagnetic metals in our tests, given their measured structures and orders, it had the measured easy direction for 16 and the anisotropy constant within a factor of two for 10, but another order can reverse its sign. r²SCAN has no unique form for spins that can tilt. On 60 random magnets with small cells, in the DFT code but with smearing, older PAW data and coarser k-meshes, the spin–orbit part in its multicollinear form, which we trust less, differed from the projected form's by a median of 21%, and had the other sign for 6."}, "notes": ["The anisotropy is for 0 K, and includes the dipolar energy. We haven't tested the orbital moments against measurements.", "An element's sites are numbered as they come in the structure.", "The remaining notes are on the crystal's structure and ground state.", "The magnetic orders were compared without spin–orbit coupling, which is strong on Rh, and can change which is lowest."], "caution": "Some of these results are doubtful; see the notes after them.", "values": {"anisotropy_constant_MJ_per_m3": -0.28, "anisotropy_energy_meV_per_magnetic_atom": -0.077, "easy_plane_at_right_angles_to": "c", "direction_is_clear_of_the_k_point_error": false, "spin_magnetisation_T": 0.16, "orbital_moments_μB": {"spins along c": {"Rh": 0.033, "Ir": -0.016, "Pt1": 0.001, "Pt2": 0.053, "Pt3": 0.036, "Pt4": 0.016}, "spins along [110]": {"Rh": 0.038, "Ir": 0.002, "Pt1": 0.003, "Pt2": 0.055, "Pt3": 0.043, "Pt4": 0.014}}}, "structure": {"cell": {"a": 3.907, "c": 11.747}, "sites": [["Rh", "2g", 0, 0, 0.3327], ["Ir", "1a", 0, 0, 0], ["Pt", "1c", 0.5, 0.5, 0], ["Pt", "2e", 0, 0.5, 0.5], ["Pt", "2h", 0.5, 0.5, 0.3342], ["Pt", "4i", 0, 0.5, 0.1666]], "relaxed_in": "r²SCAN", "starting_structure": "a calculated one from the Alexandria database"}, "ground_state": {"method": "r²SCAN", "program": "dft", "energy_above_hull_meV_per_atom": 38, "magnetic_order": "ferromagnetic", "kind_of_order_is_decided_in_this_method": false}, "notes_on_the_results": {"notes": ["Spin–orbit coupling is added to the collinear state by second variation. In r²SCAN the spin moments within atomic spheres are Rh 0.54, Ir −0.07, Pt1 0.07, Pt2 0.28, Pt3 0.23, Pt4 0.10 μB. The magnetic atoms are taken to be those of Rh and Pt2.", "The spins come out lying in the plane at right angles to c. Along c they cost 0.077 meV per magnetic atom more, so K = −0.275 MJ/m³, to within about 0.162 from the k-points and how they are summed. K is too near its error, so which direction is easier isn't settled.", "In meV per magnetic atom, the energy along [110] less that along c is made of +0.006 from spin–orbit coupling in second variation with smearing, −0.082 from removing the smearing and −0.001 from the dipolar fields between the atoms (without a sample's shape). Half the change in each element's spin–orbit energy is Rh +0.015, Ir +0.042, Pt +0.005. That splits what two elements cause together equally between them, and would add up to the first part if second order were exact. Here the shares add up to +0.062, which is far from it, so they are at best a rough guide to which element causes the anisotropy.", "Orbital moments are means over a site's atoms, projected on orthogonalised (Löwdin) atomic orbitals, in second variation, and positive where parallel to the atom's spin.", "The anisotropy field 2|K|/M would be 4.4 T, but no field, magnetic hardness or energy product is given as a value, since K's sign isn't settled.", "The elements' parts add up to far more than the first part, as second order isn't enough, so second variation may be far off a self-consistent result.", "The dipolar part is summed over the spin density of the run without spin–orbit coupling. It leaves out each atom's field on itself, taking an atom to be all the points that lie nearest to it.", "In its projected form, r²SCAN sees the spin density only along the direction that is being tested, so a tilt of the spins away from that direction has no exchange field. Symmetry lets the spins cant when they lie along some of these directions. The projected form leaves out the energy of that canting, which can exceed the whole anisotropy, and reverse its sign.", "The moments in this calculation differ from the ground state's by up to 0.15 μB, so it may be in another electronic state, with another anisotropy.", "By the DFT code's own check, second variation's spin–orbit part may be off even in sign, through terms of higher order in the coupling or too coarse a k-mesh.", "The finest k-mesh has 5,400 points. The directions' energies are summed on it by tetrahedra, which have no smearing but converge more slowly with the k-mesh. The density, the spin and orbital moments and the elements' shares have a Gaussian smearing of 0.1 eV. The PAW data and the cutoff, of 627 eV, are the defaults of the DFT code.", "The remaining notes are on the crystal's structure and ground state.", "The magnetic order is undecided, since the lowest states are too close to rank with confidence. DFT often gives a metal weak moments that the real one lacks, so this one's may not be real.", "Spin–orbit coupling takes the ground state's largest spin moment from 0.56 to 0.32 μB."]}, "run_times": {"this_property": ["r²SCAN single point (12 atoms, 200 k-points, spin-polarised): 50 s on 4 vCPUs (Intel Xeon).", "NumPy and SciPy, dipolar sum over the spin density: 10 s on 4 vCPUs (Intel Xeon).", "r²SCAN single point with force-theorem magnetic anisotropy, continued from the converged state, 2 runs (12 atoms, 200 k-points, spin-polarised): 6.3 min (1,600-point k-mesh for the non-self-consistent bands) and 13 min (5,400-point k-mesh for the non-self-consistent bands) on 4 vCPUs (Intel Xeon).", "Together these used 83 vCPU-minutes."]}}